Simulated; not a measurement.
{"formula": "Nb4AuC2As", "space_group": "P-6m2", "property": "Bader charges", "method": {"name": "r²SCAN, with Bader's analysis of the density", "program": "our DFT code", "known_error": "In our tests on over 100 crystals, our DFT code's and VASP's mean charges of an element differed by 0.01 e in the median, and by about 0.3 e at most, in perchlorates, where our DFT code's match a calculation with all the electrons."}, "notes": ["Sites are numbered by element in the order of the structure's list, and are given only where an element's atoms differ by 0.05 e or more.", "A Bader charge is not an oxidation state: in a salt it's usually smaller, and in an alloy it also counts how the atoms share the space.", "Our own script averages the atoms' charges, and gives any maximum of the density on a bond between two like atoms of a non-metal or metalloid to those atoms.", "Electrons between the atoms, as in an electride, count as an atom's unless the density has a maximum there.", "The values leave out spin–orbit coupling."], "structure": {"cell": {"a": 3.276, "c": 12.66}, "sites": [["Nb", "2g", 0, 0, 0.3534], ["Nb", "2h", "1/3", "2/3", 0.1728], ["Au", "1a", 0, 0, 0], ["C", "2i", "2/3", "1/3", 0.259], ["As", "1d", "1/3", "2/3", 0.5]], "relaxed_in": "r²SCAN", "starting_structure": "a calculated one from the Open Quantum Materials Database"}, "values": {"mean_charges_e": {"Nb": 1.5, "Au": -1.11, "C": -1.9, "As": -1.11}, "charges_of_unlike_sites_e": {"Nb1": 1.46, "Nb2": 1.55}, "mean_basin_volumes_Å3": {"Nb": 12.7, "Au": 23.7, "C": 11.7, "As": 19.7}}, "ground_state": {"method": "r²SCAN", "program": "our DFT code", "energy_above_hull_meV_per_atom": 16, "magnetic_order": "none"}, "run_times": {"this_property": ["Our DFT code, r²SCAN single point with Bader charges (8 atoms, 900 k-points): 27 s on 4 vCPUs (AMD EPYC)."]}}